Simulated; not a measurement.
{"formula": "TaNb5Ru6", "space_group": "Cmmm", "property": "Bader charges", "method": {"name": "r²SCAN, with Bader's analysis of the density", "program": "our DFT code", "known_error": "In our tests on over 100 crystals, our DFT code's and VASP's mean charges of an element differed by 0.01 e in the median, and by about 0.3 e at most, in perchlorates, where our DFT code's match a calculation with all the electrons."}, "notes": ["Sites are numbered by element in the order of the structure's list, and are given only where an element's atoms differ by 0.05 e or more.", "A Bader charge is not an oxidation state: in a salt it's usually smaller, and in an alloy it also counts how the atoms share the space.", "Our own script averages the atoms' charges, and gives any maximum of the density on a bond between two like atoms of a non-metal or metalloid to those atoms.", "Electrons between the atoms, as in an electride, count as an atom's unless the density has a maximum there.", "The values leave out spin–orbit coupling."], "caution": "The crystal's structure or ground state is in some doubt; see the notes after the results.", "structure": {"cell": {"a": 4.313, "b": 12.941, "c": 6.816}, "sites": [["Ta", "2a", 0, 0, 0], ["Nb", "2d", 0, 0, 0.5], ["Nb", "4i", 0, 0.3332, 0], ["Nb", "4j", 0, 0.3335, 0.5], ["Ru", "4l", 0, 0.5, 0.2305], ["Ru", "8n", 0, 0.1663, 0.232]], "relaxed_in": "r²SCAN", "starting_structure": "a calculated one from the Alexandria database"}, "values": {"mean_charges_e": {"Ta": 1.27, "Nb": 1.12, "Ru": -1.14}, "charges_of_unlike_sites_e": {"Nb1": 1.04, "Nb2": 1.24, "Nb3": 1.03}, "mean_basin_volumes_Å3": {"Ta": 12.7, "Nb": 13.5, "Ru": 18.3}}, "ground_state": {"method": "r²SCAN", "program": "our DFT code", "energy_above_hull_meV_per_atom": 68, "magnetic_order": "none"}, "notes_on_the_results": {"notes": ["The remaining notes are on the crystal's structure and ground state.", "Started from a learned potential's guess instead, DFT relaxes the crystal into another form, with space group Cmmm and 15.83 Å³ per atom, which is 4 meV per atom lower.", "The crystal lies 68 meV per atom above another structure of this formula, one built by analogy with a form of Nb₅Ru₆Ge, in space group Immm."]}, "run_times": {"this_property": ["Our DFT code, r²SCAN single point with Bader charges (12 atoms, 480 k-points): 21 s on 16 vCPUs (Intel Xeon)."]}}